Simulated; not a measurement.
{"formula": "SrMg", "space_group": "Pm-3m", "property": "Bader charges", "method": {"name": "r²SCAN, with Bader's analysis of the density", "program": "our DFT code", "known_error": "In our tests on over 100 crystals, our DFT code's and VASP's mean charges of an element differed by 0.01 e in the median, and by about 0.3 e at most, in perchlorates, where our DFT code's match a calculation with all the electrons."}, "notes": ["A Bader charge is not an oxidation state: in a salt it's usually smaller, and in an alloy it also counts how the atoms share the space.", "Our own script averages the atoms' charges, and gives any maximum of the density on a bond between two like atoms of a non-metal or metalloid to those atoms.", "Electrons between the atoms, as in an electride, count as an atom's unless the density has a maximum there."], "structure": {"cell": {"a": 4.197}, "sites": [["Sr", "1a", 0, 0, 0], ["Mg", "1b", 0.5, 0.5, 0.5]], "relaxed_in": "r²SCAN", "starting_structure": "a calculated one from the Materials Project"}, "values": {"mean_charges_e": {"Sr": 1.14, "Mg": -1.14}, "mean_basin_volumes_Å3": {"Sr": 25.7, "Mg": 48.2}}, "ground_state": {"method": "r²SCAN", "program": "our DFT code", "energy_above_hull_meV_per_atom": 37, "magnetic_order": "none"}, "run_times": {"this_property": ["Our DFT code, r²SCAN single point with Bader charges (2 atoms, 2,916 k-points): 2 s on 4 vCPUs (AMD EPYC)."]}}